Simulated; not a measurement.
{"formula": "Dy2Si2O7", "space_group": "P-1", "property": "band gap under pressure", "method": {"name": "r²SCAN, from cells of slightly less and more volume with the shape and atoms relaxed, at 0 K", "program": "our DFT code", "known_error": "In our tests of r²SCAN on nine mostly stiff crystals without moments, the gap's dE/d ln V was on average 1.0 eV from the measured one and its dE/dP 7 meV per GPa, though a soft crystal's error per GPa can be many times that; none of those tests used our PAW files with 4f in the core."}, "notes": ["With 4f held in the core, the band edges are those of the other electrons, and the real crystal may have a 4f level between them.", "The remaining notes are on the crystal's structure and ground state.", "Dy is calculated as trivalent, with its 4f electrons held in the core, so their moment and levels are left out. Its PAW file is pslibrary's, regenerated with an added f projector that was set by agreement with VASP.", "The gap in r²SCAN is usually too narrow, but the 4f levels that are left out, above all Pr's and Tb's, can really lie inside a wide gap, and make the real one narrower still."], "values": {"gap_slope_with_pressure_meV_per_GPa": 30.2, "gap_slope_with_log_volume_eV": -4.21, "least_direct_gap_slope_with_log_volume_eV": -4.64, "hydrostatic_bulk_modulus_GPa": 139}, "structure": {"cell": {"a": 6.6, "b": 6.626, "c": 12.009, "alpha": 94.34, "beta": 89.02, "gamma": 88.16}, "sites": [["Dy", "2i", 0.0503, 0.1735, 0.3846], ["Dy", "2i", 0.1167, 0.4097, 0.1415], ["Dy", "2i", 0.325, 0.6731, 0.3908], ["Dy", "2i", 0.3706, 0.2808, 0.8672], ["Si", "2i", 0.1434, 0.8742, 0.1191], ["Si", "2i", 0.1557, 0.3505, 0.6157], ["Si", "2i", 0.3773, 0.7746, 0.9048], ["Si", "2i", 0.4886, 0.8341, 0.6747], ["O", "2i", -0.0012, 0.8347, 0.4181], ["O", "2i", 0.0018, 0.5123, 0.6856], ["O", "2i", 0.0379, 0.2715, 0.9254], ["O", "2i", 0.0731, 0.0831, 0.1878], ["O", "2i", 0.2271, 0.5952, 0.8762], ["O", "2i", 0.2303, 0.4153, 0.4954], ["O", "2i", 0.2868, 0.7188, 0.1869], ["O", "2i", 0.2872, 0.9259, 0.0105], ["O", "2i", 0.3007, 0.7922, 0.5937], ["O", "2i", 0.3501, 0.2896, 0.6857], ["O", "2i", 0.3548, 0.0115, 0.3744], ["O", "2i", 0.3798, 0.3614, 0.2883], ["O", "2i", 0.4012, 0.9314, 0.8049], ["O", "2i", 0.4148, 0.3284, 0.0536]], "relaxed_in": "r²SCAN", "starting_structure": "a measured one from the Crystallography Open Database"}, "ground_state": {"method": "r²SCAN", "program": "our DFT code", "energy_above_hull_meV_per_atom": 0, "band_gap_eV": 5.4, "magnetic_order_without_4f_moments": "none"}, "notes_on_the_results": {"notes": ["With 2% less and more volume (steps of 0.02 in ln V), and the shape and atoms relaxed, the pressure changes by +2.96 and −2.62 GPa, which is a bulk modulus of 139 GPa. Each 1% of volume changes a by 0.29%, b by 0.33% and c by 0.38%, and the angles too.", "The r²SCAN gap changes by +84 meV when squeezed and by −85 meV when stretched, so dE/d ln V is −4.21 eV and dE/dP is 30.2 meV per GPa.", "The least direct gap changes by +92 meV when squeezed and by −93 meV when stretched, so its dE/d ln V is −4.64 eV and its dE/dP is 33.3 meV per GPa."]}, "run_times": {"this_property": ["Our DFT code, r²SCAN relaxation in a fixed cell, 11 runs (44 atoms, 90 k-points): from 54 s (3 steps) to 2.8 min (7 steps) on 16 vCPUs, summing to 20 min.", "Our DFT code, r²SCAN single point with band energies, 3 runs (44 atoms, 18 k-points, bands at 61 k-points): 25 to 41 s each on 16 vCPUs, summing to 92 s.", "Together these used 5.7 vCPU-hours."]}}